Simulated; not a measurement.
{"formula": "U2RhIn8", "space_group": "P4/mmm", "property": "surface energy and work function", "of": {"face": "(0 0 1)", "terminations": ["2 In, with UIn at 2.35 Å beneath it as cut", "UIn, with 2 In at 2.27 Å beneath it as cut"]}, "method": {"name": "r²SCAN on a slab", "program": "dft", "known_error": "In our r²SCAN tests on four faces of Fe and Ni, work functions were 0.25 to 1.0 eV too low, and Fe's mean surface energy matched measurement; other magnets' are untested."}, "notes": ["The slab was started in the crystal's magnetic order, and no other was tried at the face.", "Its f electrons can settle in other orbitals than the crystal's, which isn't checked directly. In our tests that moved a metal's surface energy by about 0.1 J/m², and made an oxide's far too high.", "The surface stress is rough: in our test on one face of a metal, it went from 0.8 to 1.9 N/m with the mesh and the thickness.", "The moments are sizes, for each element's outermost atoms, however deep those lie. Each is within a sphere whose radius is about 0.4 of its atom's shortest bond, so a change in that bond at the face changes the value by that alone.", "The cut breaks 18.6 In–In (3.30 Å) and 18.6 U–In (3.29 Å) bonds per nm², for the two new faces together.", "The slab's two sides differ, so its energy and stress are their means, and any pair of numbers is in the order of the terminations.", "The slab is bare and stoichiometric. A learned potential (PET-OMat) chose its cut and starting positions, from which r²SCAN relaxed it, with its middle held. A reconstruction may have been missed, and no other thickness was tried.", "The values leave out spin–orbit coupling.", "The remaining notes are on the crystal's structure and ground state.", "A partly filled 5f shell has several states in r²SCAN, and a calculation can end in one that is up to 0.1 eV per atom above the lowest, with another gap and another ranking of the magnetic orders. In our tests, r²SCAN's volumes for metals with moments on uranium ran from 4% too small to 7% too large.", "DFT can miss strong correlation in the 5f bands of uranium, so the real states at the Fermi level may be quite different.", "r²SCAN can give a metal moments that are too large, or that the real one lacks, and can choose the wrong order."], "caution": "Some of these results are doubtful; see the notes after them.", "values": {"mean_surface_energy_J_per_m2": 1.01, "work_function_eV": [4.23, 3.36], "mean_tensile_surface_stress_averaged_over_directions_N_per_m": 1.1, "outer_atoms_move_out_from_slab_middle_A": [{"In": 0.04}, {"U": -0.05, "In": -0.03}], "moment_within_spheres_of_topmost_atoms_μB": [{"U": 2.68}, {"U": 2.8}], "their_moment_within_spheres_in_the_crystal_μB": [{"U": 2.61}, {"U": 2.61}]}, "structure": {"cell": {"a": 4.634, "c": 12.2}, "sites": [["U", "2g", 0, 0, 0.3083], ["Rh", "1a", 0, 0, 0], ["In", "2e", 0, 0.5, 0.5], ["In", "2h", 0.5, 0.5, 0.3068], ["In", "4i", 0, 0.5, 0.1214]], "relaxed_in": "r²SCAN", "starting_structure": "a calculated one from the Materials Project", "slab": {"atoms": 22, "thickness_A": 12.2, "surface_cell": {"a": 6.55, "b": 6.55, "gamma": 90.0}}}, "ground_state": {"method": "r²SCAN", "program": "dft", "energy_above_hull_meV_per_atom": 0, "magnetic_order": "antiferromagnetic"}, "notes_on_the_results": {"notes": ["Those differ slightly, which adds to the error of any difference between the runs, and can by itself fail a check.", "Another cut of this face, which the learned potential puts about as low or lower, wasn't calculated to the end or failed a check.", "The remaining notes are on the crystal's structure and ground state.", "The ground state's moments on uranium are the spins alone, without the orbital moments that spin–orbit coupling brings. The real moments on uranium, and their order, may be quite different, and in many such metals they vanish."]}, "run_times": {"this_property": ["The learned potential PET-OMat, first guess at the structure, which DFT may not use (22 atoms): 8 s on 4 vCPUs (AMD EPYC).", "The learned potential PET-OMat, screening and relaxations of candidate slabs, 3 runs (at most 96 atoms): from 42 s (1 face) to 3.0 min (10 faces) on 16 vCPUs, summing to 5.0 min.", "r²SCAN relaxation in a fixed cell, 2 runs (spin-polarised, cell with vacuum): 51 s (22 atoms, 36 k-points, 5 steps) and 31 min (66 atoms, 18 k-points, 9 steps) on 16 vCPUs (AMD EPYC).", "r²SCAN single point, 5 runs (spin-polarised): from 35 s (22 atoms, 81 k-points, cell with vacuum) to 16 min (66 atoms, 36 k-points, cell with vacuum) on 16 vCPUs (AMD EPYC), summing to 27 min.", "r²SCAN relaxation in a fixed cell, 2 runs (spin-polarised, cell with vacuum): 4.8 min (22 atoms, 36 k-points, 4 steps) and 1.7 h (66 atoms, 16 k-points, 5 steps) on 16 vCPUs (AMD EPYC).", "r²SCAN single point (22 atoms, 81 k-points, spin-polarised, cell with vacuum): 1.8 min on 16 vCPUs (AMD EPYC).", "r²SCAN single point (66 atoms, 36 k-points, spin-polarised, cell with vacuum): 54 min on 32 vCPUs (Intel Xeon).", "Together these used 75 vCPU-hours.", "These runs were for 4 cuts of its faces together."]}}